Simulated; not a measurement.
{"formula": "Mn4GeS8", "space_group": "F222", "property": "relaxed structure and formation energy", "method": {"name": "r²SCAN", "program": "dft", "known_error": "On layered and molecular crystals in our tests, it missed measured formation enthalpies by 0.09 eV per atom on average, and without dispersion forces made volumes 4% too large. Its competing phases and elements may have used any of our builds. Put on one zero, their energies agreed within 0.13 meV per atom in nine of ten, but about one magnetic run in fifty ended in another state."}, "notes": ["A learned potential took the relaxation's first steps, and DFT finished it. No distortion of lower symmetry was looked for, except any that an order of spins or orbitals brings, so the crystal may be unstable against one.", "The hull is built from a list of measured and predicted phases of these elements, in the same method. Most of those were relaxed by a learned potential and then loosely by DFT, which in a few left the potential's cell as it was.", "In our tests the cohesive energies of 22 transition metals missed by 0.4 eV per atom on average, and a compound carries its elements' errors in proportion.", "A label such as S1 counts that element's sites, in the structure's order.", "r²SCAN can choose the wrong magnetic order, or give one to a crystal that really has none."], "caution": "Some of these results are doubtful; see the notes after them.", "structure": {"cell": {"a": 9.42, "b": 9.617, "c": 11.587}, "sites": [["Mn", "16k", 0.1182, 0.1212, 0.4093], ["Ge", "4a", 0, 0, 0], ["S", "16k", 0.1193, 0.1158, 0.6203], ["S", "16k", 0.1301, 0.1302, 0.1239]], "relaxed_in": "r²SCAN", "before_relaxation": {"source": "a calculated one, made by putting other elements into a structure from the Materials Project or the Crystallography Open Database and relaxing it with the learned potential PET-OMat", "space_group": "F-43m", "cell": {"a": 9.482}, "sites": [["Mn", "16e", 0.3945, 0.3945, 0.3945], ["Ge", "4a", 0, 0, 0], ["S", "16e", 0.1395, 0.1395, 0.1395], ["S", "16e", 0.6261, 0.6261, 0.6261]]}}, "values": {"formation_energy_eV_per_atom": -0.732, "energy_above_hull_meV_per_atom": 67, "cohesive_energy_eV_per_atom": 3.84, "band_gap_eV": 0.26, "gap_is_direct": false, "least_direct_gap_eV": 0.35, "density_g_per_cm3": 3.47, "volume_Å3_per_atom": 20.18, "magnetic_order": "antiferromagnetic", "kind_of_order_is_decided_in_this_method": true, "net_moment_μB_per_formula_unit": 0.0, "dimensions_of_bonding": 2, "is_polar": false, "nearest_neighbours_Å": {"Mn–S": 2.26, "Ge–S": 2.27}, "neighbours": {"Mn": "5 S at 2.26 to 2.45 Å and 3 Mn (1 at 3.06, 1 at 3.14 and 1 at 3.22 Å) [MnS₅ square pyramid]", "Ge": "4 S at 2.27 Å [GeS₄ tetrahedron, angles 101 to 114°]", "S1": "3 Mn (1 at 2.26, 1 at 2.30 and 1 at 2.45 Å)", "S2": "1 Ge at 2.27 Å and 2 Mn at 2.40 and 2.42 Å"}, "shortest_distances_of_other_pairs_Å": {"Mn–Ge": 3.92}, "lowest_mixture_of_other_formulas": [{"formula": "Mn2GeS4", "space_group": "Pnma", "share_of_atoms": 0.538, "formation_energy_eV_per_atom": -0.813}, {"formula": "MnS2", "space_group": "P-3m1", "share_of_atoms": 0.462, "formation_energy_eV_per_atom": -0.782, "structure_is_by_analogy": true}], "energy_above_that_mixture_meV_per_atom": 67}, "notes_on_the_results": {"notes": ["The crystal's relaxation began in space group F-43m with 13 atoms in the primitive cell, and didn't keep that symmetry.", "Through its 5 S, Mn shares edges with 4 Mn, and corners with 2 Ge. Through its 4 S, Ge shares corners with 8 Mn.", "The strongest bonds, judged by their lengths, form layers, and the shortest contact between those is Mn–S at 3.31 Å.", "The formation energy is relative to antiferromagnetic δ-Mn (lower in r²SCAN than its usual form), diamond Ge and orthorhombic S₈.", "No other structure of this formula was found to lie lower.", "Against the structure on which the magnetic orders were first compared, the lowest one's relaxation strains the crystal by up to 15.0% and shifts atoms by up to 0.25 Å.", "The band gap is indirect, from a point near k = (0, 0.5, 0.17) to a point near k = (0, 0.99, 0.53). The least direct gap lies at a point near k = (0, 0.93, 0.48). Here k is in the reciprocal axes of the conventional cell.", "Calculated moments can open a gap as narrow as this crystal's in one that is really a metal, as r²SCAN's do in TaSe₂, though a real gap may also be wider."]}, "run_times": {"relaxation_and_ground_state": ["The learned potential PET-OMat, first guess at the structure, which DFT may not use (13 atoms): 8 s on 4 vCPUs (AMD EPYC).", "r²SCAN single point (13 atoms, 4×4×4 k-mesh, spin-polarised): 27 s on 4 vCPUs (AMD EPYC).", "r²SCAN relaxation, 13 runs (spin-polarised): from 17 s (13 atoms, 6×6×6 k-mesh, 2 steps) to 1.9 min (26 atoms, 72 k-points, 12 steps) on 16 vCPUs, summing to 11 min.", "r²SCAN single point, 6 runs (spin-polarised): from 11 s (13 atoms, 6×6×6 k-mesh, light settings) to 24 s (26 atoms, 16 k-points) on 4 vCPUs (AMD EPYC), summing to 1.7 min.", "r²SCAN single point, 14 runs (spin-polarised): from 9 s (26 atoms, 64 k-points, light settings) to 37 s (26 atoms, 245 k-points) on 16 vCPUs (AMD EPYC), summing to 3.7 min.", "r²SCAN single point with band energies, 3 runs (13 atoms, 144 k-points, spin-polarised): from 18 s (bands at 22 k-points) to 38 s (bands at 148 k-points) on 16 vCPUs (AMD EPYC), summing to 83 s.", "Together these used 4.4 vCPU-hours."]}}